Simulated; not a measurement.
{"formula": "N2S3O5", "space_group": "P2_1/c", "property": "relaxed structure and formation energy", "method": {"name": "r²SCAN+rVV10", "program": "dft", "known_error": "On crystals of molecules or chains in our tests, it missed measured formation enthalpies by 0.07 eV per atom and volumes by 3% on average. Its competing phases and elements may have used any of our builds. Put on one zero, their energies agreed within 0.13 meV per atom in nine of ten, but about one magnetic run in fifty ended in another state."}, "notes": ["A learned potential took the relaxation's first steps, and DFT finished it. No distortion of lower symmetry was looked for, except any that an order of spins or orbitals brings, so the crystal may be unstable against one.", "The hull is built from a list of measured and predicted phases of these elements, in the same method. Most of those were relaxed by a learned potential and then loosely by DFT, which in a few left the potential's cell as it was.", "The cohesive energy is relative to free atoms, and not to free molecules.", "A label such as N1 counts that element's sites, in the structure's order.", "Our list of phases has no other structure of this formula, so none was compared.", "In a crystal of molecules, the gap in r²SCAN+rVV10 was typically 35 to 45% narrower than by G₀W₀ in our tests."], "values": {"formation_energy_eV_per_atom": -0.602, "energy_above_hull_meV_per_atom": 207, "cohesive_energy_eV_per_atom": 3.91, "band_gap_eV": 3.01, "gap_is_direct": false, "least_direct_gap_eV": 3.03, "density_g_per_cm3": 2.44, "volume_Å3_per_atom": 13.91, "magnetic_order": "none", "dimensions_of_bonding": 0, "is_polar": false, "nearest_neighbours_Å": {"S–O": 1.41, "N–S": 1.54}, "neighbours": {"N1 and N2": "2 S at 1.54 to 1.64 Å (124 to 126° apart)", "S1 and S3": "3 O (2 at 1.41 to 1.42 and 1 at 1.64 to 1.65 Å, the nearest two 122° apart) and 1 N at 1.63 to 1.64 Å", "S2": "2 N at 1.54 and 1.55 Å (118° apart)", "O1, O3, O4 and O5": "1 S at 1.41 to 1.42 Å", "O2": "2 S at 1.64 and 1.65 Å (122° apart)"}, "lowest_mixture_of_other_formulas": [{"formula": "SO2", "space_group": "Aea2", "share_of_atoms": 0.75, "formation_energy_eV_per_atom": -1.067, "structure_is_from": "the Materials Project"}, {"formula": "N2", "space_group": "P4_2/mnm", "share_of_atoms": 0.2, "formation_energy_eV_per_atom": -0.047, "structure_is_from": "the Materials Project"}, {"formula": "S", "share_of_atoms": 0.05}], "energy_above_that_mixture_meV_per_atom": 207}, "structure": {"cell": {"a": 8.118, "b": 9.803, "c": 7.575, "beta": 112.65}, "sites": [["N", "4e", 0.214, 0.0897, 0.4055], ["N", "4e", 0.2764, 0.1191, 0.0896], ["S", "4e", 0.2113, 0.5768, 0.8975], ["S", "4e", 0.2475, 0.1851, 0.261], ["S", "4e", 0.293, 0.5453, 0.5619], ["O", "4e", 0.0571, 0.626, 0.9206], ["O", "4e", 0.1692, 0.6075, 0.6706], ["O", "4e", 0.1956, 0.5797, 0.3677], ["O", "4e", 0.384, 0.627, 1.0105], ["O", "4e", 0.4733, 0.5856, 0.662]], "relaxed_in": "r²SCAN+rVV10", "before_relaxation": {"source": "a measured one from the Crystallography Open Database", "space_group": "P2_1/c", "cell": {"a": 8.227, "b": 9.958, "c": 7.841, "beta": 112.4}, "sites": [["N", "4e", 0.2124, 0.0878, 0.4052], ["N", "4e", 0.2802, 0.1193, 0.1034], ["S", "4e", 0.211, 0.5766, 0.8944], ["S", "4e", 0.2494, 0.1815, 0.2679], ["S", "4e", 0.2913, 0.5432, 0.5712], ["O", "4e", 0.0605, 0.6256, 0.9171], ["O", "4e", 0.1707, 0.6032, 0.6763], ["O", "4e", 0.1941, 0.5725, 0.3857], ["O", "4e", 0.3795, 0.6251, 0.9997], ["O", "4e", 0.4651, 0.5856, 0.6602]]}}, "measured": ["Measured at an unlisted temperature: a = 8.227 Å, b = 9.958 Å, c = 7.841 Å and β = 112.40° (Rodek et al., Zeitschrift für anorganische und allgemeine Chemie 457, 123, 1979; COD 1527997). The relaxed volume is 6.3% smaller. In the measured cell, the relaxed fractional coordinates put every atom within 0.17 Å of its measured place."], "notes_on_the_results": {"notes": ["Its volume ends 6% smaller than in the measured structure from which it began. The calculation leaves out thermal and zero-point expansion.", "Through their 1 N and 3 O, S1 and S3 each share corners with 2 S (S–N/O–S 122 to 126°). Through its 2 N, S2 shares corners with 2 S (S–N–S 124 to 126°).", "The strongest bonds, judged by their lengths, form separate N₂S₃O₅ groups, and the shortest contact between those is S–O at 2.88 Å.", "The formation energy is relative to N₂ molecules, orthorhombic S₈ and O₂ molecules.", "The relaxed crystal is itself among the listed phases, one from the Materials Project, and the Materials Project or the COD lists a sample in its space group.", "No moments survive from a start with parallel spins.", "The band gap is indirect, from Γ to a point near k = (0, 0.21, 0). At their nearest, the two edges' k-points lie 0.13 Å⁻¹ apart. The least direct gap lies at a point near k = (0, 0.08, 0.11). Here k is in the reciprocal axes of the conventional cell."]}, "run_times": {"relaxation_and_ground_state": ["The learned potential PET-MAD, first guess at the structure, which DFT may not use (40 atoms): 21 s on 4 vCPUs (AMD EPYC).", "r²SCAN+rVV10 single point (40 atoms, 16 k-points, spin-polarised): 22 s on 4 vCPUs (Intel Xeon 6975P-C).", "r²SCAN+rVV10 relaxation, 2 runs (40 atoms): 14 s (20 k-points, 2 steps) and 2.3 min (16 k-points, 12 steps) on 4 vCPUs.", "r²SCAN+rVV10 relaxation (40 atoms, 72 k-points, 2 steps): 17 s on 16 vCPUs (AMD EPYC).", "r²SCAN+rVV10 single point with band energies (40 atoms, 20 k-points, bands at 71 k-points): 20 s on 16 vCPUs (AMD EPYC).", "r²SCAN+rVV10 single point with band energies (40 atoms, 20 k-points, bands at 33 k-points): 22 s on 4 vCPUs (AMD EPYC 9R45).", "Together these used 24 vCPU-minutes."]}}